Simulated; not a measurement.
{"formula": "PdSiSe3", "space_group": "C2/m", "property": "band gap under pressure", "method": {"name": "r²SCAN+rVV10, from cells of slightly less and more volume with the shape and atoms relaxed, at 0 K", "program": "dft", "known_error": "In our tests of r²SCAN on nine mostly stiff crystals without moments, the gap's dE/d ln V was on average 1.0 eV from the measured one and its dE/dP 7 meV per GPa, though a soft crystal's error per GPa can be many times that."}, "notes": ["Its molecules, chains or layers are only weakly bound to one another, so the modulus, and any slope per GPa, is rough.", "The remaining notes are on the crystal's structure and ground state.", "The gap in r²SCAN+rVV10 is typically 20 to 30% too narrow, by our tests."], "caution": "The crystal's structure or ground state is in some doubt; see the notes after the results.", "values": {"gap_slope_with_pressure_meV_per_GPa": -130, "gap_slope_with_log_volume_eV": 2.79, "least_direct_gap_slope_with_log_volume_eV": 3.07, "hydrostatic_bulk_modulus_GPa": 21.4}, "structure": {"cell": {"a": 14.611, "b": 3.579, "c": 9.483, "beta": 105.62}, "sites": [["Pd", "4i", 0.1099, 0, 0.4717], ["Si", "4i", 0.4145, 0, 0.1965], ["Se", "4i", 0.1286, 0, 0.9604], ["Se", "4i", 0.321, 0, 0.3548], ["Se", "4i", 0.4242, 0, 0.7116]], "relaxed_in": "r²SCAN+rVV10", "starting_structure": "a calculated one from the Alexandria database"}, "ground_state": {"method": "r²SCAN+rVV10", "program": "dft", "energy_above_hull_meV_per_atom": 0, "band_gap_eV": 1.13, "magnetic_order": "none"}, "notes_on_the_results": {"notes": ["With 2% less and more volume (steps of 0.02 in ln V), and the shape and atoms relaxed, the pressure changes by +0.48 and −0.38 GPa, which is a bulk modulus of 21.4 GPa. Each 1% of volume changes a by 0.42%, b by 0.07% and c by 0.50%, and the angles too.", "The r²SCAN+rVV10 gap changes by −56 meV when squeezed and by +56 meV when stretched, so dE/d ln V is 2.79 eV and dE/dP is −130.4 meV per GPa.", "The least direct gap changes by −61 meV when squeezed and by +62 meV when stretched, so its dE/d ln V is 3.07 eV and its dE/dP is −143.5 meV per GPa.", "The remaining notes are on the crystal's structure and ground state.", "The crystal's relaxation moved far from the starting structure."]}, "run_times": {"this_property": ["r²SCAN+rVV10 relaxation in a fixed cell, 9 runs (10 atoms, 180 k-points): from 9 s (1 step) to 30 s (5 steps) on 16 vCPUs (AMD EPYC), summing to 3.1 min.", "r²SCAN+rVV10 single point with band energies, 3 runs (10 atoms, 60 k-points, bands at 53 k-points): 7 to 9 s each on 16 vCPUs (AMD EPYC), summing to 24 s.", "Together these used 57 vCPU-minutes."]}}